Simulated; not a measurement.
{"formula": "Y5MgRu4", "space_group": "P4/mmm", "property": "relaxed structure and formation energy", "method": {"name": "r²SCAN", "program": "dft", "known_error": "On alloys and other crystals with few anions or none in our tests, it missed measured formation enthalpies by 0.05 eV per atom and volumes by 1.5% on average. Its competing phases and elements may have used any of our builds. Put on one zero, their energies agreed within 0.13 meV per atom in nine of ten, but about one magnetic run in fifty ended in another state."}, "notes": ["A learned potential took the relaxation's first steps, and DFT finished it. No distortion of lower symmetry was looked for, except any that an order of spins or orbitals brings, so the crystal may be unstable against one.", "The hull is built from a list of measured and predicted phases of these elements, in the same method. Most of those were relaxed by a learned potential and then loosely by DFT, which in a few left the potential's cell as it was.", "In our tests the cohesive energies of 22 transition metals missed by 0.4 eV per atom on average, and a compound carries its elements' errors in proportion.", "The states at the Fermi level are averaged over about 0.1 eV.", "A label such as Y1 counts that element's sites, in the structure's order.", "The formation energy is relative to hcp Y (ferromagnetic in r²SCAN, unlike the real metal; the moments lower that metal by about 40 meV per Y atom), hcp Mg and hcp Ru.", "Our list of phases has no other structure of this formula, so none was compared."], "values": {"formation_energy_eV_per_atom": -0.298, "energy_above_hull_meV_per_atom": 13, "cohesive_energy_eV_per_atom": 5.05, "band_gap_eV": 0.0, "states_at_fermi_level_per_eV_per_atom": 0.57, "unenhanced_sommerfeld_coefficient_mJ_per_K2_per_mol_of_atoms": 1.35, "density_g_per_cm3": 6.79, "volume_Å3_per_atom": 21.36, "magnetic_order": "none", "dimensions_of_bonding": 3, "is_polar": false, "nearest_neighbours_Å": {"Y–Ru": 2.87, "Mg–Mg": 3.42}, "neighbours": {"Y1": "8 Ru at 2.95 Å and 6 Y (2 at 3.36 and 4 at 3.42 Å)", "Y2": "8 Ru (4 at 2.93 and 4 at 3.00 Å) and 6 Y (1 at 3.33, 1 at 3.36 and 4 at 3.42 Å)", "Y3": "4 Ru at 2.87 Å, 5 Y (1 at 3.33 and 4 at 3.42 Å) and 4 Mg at 3.45 Å", "Mg": "4 Mg at 3.42 Å and 8 Y at 3.45 Å [cuboctahedron]", "Ru1": "8 Y (4 at 2.93 and 4 at 2.95 Å) and 6 Ru (1 at 3.40, 4 at 3.42 and 1 at 3.44 Å)", "Ru2": "8 Y (4 at 2.87 and 4 at 3.00 Å) and 5 Ru (4 at 3.42 and 1 at 3.44 Å)"}, "lowest_mixture_of_other_formulas": [{"formula": "Y3MgRu2", "space_group": "P4/mmm", "share_of_atoms": 0.6, "formation_energy_eV_per_atom": -0.303, "structure_is_by_analogy": true}, {"formula": "Y3Ru2", "space_group": "I4/mmm", "share_of_atoms": 0.25, "formation_energy_eV_per_atom": -0.331, "structure_is_by_analogy": true}, {"formula": "YRu2", "space_group": "P6_3/mmc", "share_of_atoms": 0.15, "formation_energy_eV_per_atom": -0.314, "structure_is_from": "the Materials Project"}], "energy_above_that_mixture_meV_per_atom": 13}, "structure": {"cell": {"a": 3.416, "c": 18.303}, "sites": [["Y", "1a", 0, 0, 0], ["Y", "2g", 0, 0, 0.1837], ["Y", "2g", 0, 0, 0.3656], ["Mg", "1d", 0.5, 0.5, 0.5], ["Ru", "2h", 0.5, 0.5, 0.0929], ["Ru", "2h", 0.5, 0.5, 0.281]], "relaxed_in": "r²SCAN", "before_relaxation": {"source": "a calculated one from the Alexandria database", "space_group": "P4/mmm", "cell": {"a": 3.427, "c": 18.409}, "sites": [["Y", "1a", 0, 0, 0], ["Y", "2g", 0, 0, 0.1838], ["Y", "2g", 0, 0, 0.3673], ["Mg", "1d", 0.5, 0.5, 0.5], ["Ru", "2h", 0.5, 0.5, 0.0932], ["Ru", "2h", 0.5, 0.5, 0.2824]]}}, "notes_on_the_results": {"notes": ["The relaxed crystal is itself among the listed phases, one from Alexandria.", "No lower state came from starting with parallel or opposed spins."]}, "run_times": {"relaxation_and_ground_state": ["The learned potential PET-MAD, first guess at the structure, which DFT may not use (10 atoms): 14 s on 4 vCPUs (AMD EPYC).", "r²SCAN single point, 11 runs: from 9 s (10 atoms, 144 k-points, light settings) to 34 s (20 atoms, 72 k-points, spin-polarised, light settings) on 4 vCPUs (AMD EPYC), summing to 3.0 min.", "r²SCAN single point, 3 runs (20 atoms, spin-polarised, light settings): from 11 s (81 k-points) to 16 s (100 k-points) on 16 vCPUs (AMD EPYC), summing to 42 s.", "r²SCAN relaxation, 2 runs (10 atoms): 9 s (196 k-points, 5 steps) and 11 s (400 k-points, 4 steps) on 16 vCPUs.", "r²SCAN single point with band energies (10 atoms, 256 k-points, bands at 130 k-points): 8 s on 16 vCPUs (AMD EPYC).", "Together these used 31 vCPU-minutes."]}}